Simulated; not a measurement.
{"property": "adsorption energy", "adsorbate": "BuSH", "adsorbate_name": "butanethiol", "adsorbate_formula": "C4H10S", "surface": "bare TiN(100)", "series": ["Adsorption of H2S and the thiols, RSH, on bare TiN(100), changing the group R", "Adsorption of butyl compounds, BuX, on bare TiN(100), changing the head group X", "Adsorption of BuSH on the bare (100) faces of cubic nitrides and carbides, changing the compound", "Adsorption of BuSH on the metals, nitrides and oxides that meet in selective deposition, changing the surface"], "definition": "The energy of the slab with one adsorbate, less those of the relaxed clean slab and the free adsorbate, so that a negative one means binding. It has no zero-point, thermal or spin–orbit term.", "method": "Plane-wave PAW DFT, with a dipole correction and Gaussian smearing of 0.2 eV, extrapolated to none. r²SCAN+rVV10 relaxed the slabs at a cutoff of 570 eV with a shifted 2×2 mesh, and their energies are single points with a Γ-centred 3×3 mesh. rev-vdW-DF2 and vdW-DF2 each relaxed the lowest structure and its references again, with no search of its own (so a looser form may be lower in it) and with the slab scaled to its own lattice, at 510 eV (570 for vdW-DF2). The free adsorbate is in a box, at Γ with 0.01 eV of smearing, relaxed from a conformer that the learned potential OrbMol chose. The DFT code's cutoffs are the middle of a smooth edge, and its single points have its search for lower electronic states. The slab's runs have no spin.", "slab": "The slab was cut from the bulk crystal, with 4 atomic layers. The lowest 2 are held at the bulk's places. Its cell has 52 Ti and 52 N, and one adsorbate on one side, which is 0.86 per nm².", "search": "The learned potential PET-MAD with D3 and another learned potential proposed poses from 240 starts and 48 further moves. DFT took a few steps in 10 trials, and went on to relax 4. The search was for the whole molecule, and didn't look for its reactions, whose products may lie much lower. Starts were put in contact, so a barrier may lie between the gas and a structure here.", "known_errors": "Against 5 measured energies of small molecules on RuO₂, IrO₂ and TiN, r²SCAN+rVV10 failed our check. It missed them by 0.47 eV on average (41% of their mean), mostly binding too strongly. The other methods' errors in the energies were 31% in rev-vdW-DF2, 17% in vdW-DF2 and 36% in RPBE. None of those adsorbates had S. Against the RPA on its own structures, on Cu, Ru, Mo and TiN, r²SCAN+rVV10 bound molecules more strongly by 0.42 eV on average (44%, in 38 cases), and atoms and radicals by 0.45 eV (12%, in 17). rev-vdW-DF2 did so by 21% and 13%. In 70 random cases, two searches that were at least as thorough as this one differed by over 0.05 eV in five (by up to 1.2 eV, or about 50%), and in a sixth only one of them found a minimum with the molecule whole. So a lower structure is missed in a few per cent or more. In 25 cases, 1.3 to 2 times the area moved the energy by 0.02 eV on average (1%), and 0.19 at most. On ten metallic faces two more held layers moved CO's and O's energies by 0.06 eV on average (2%), and by 0.13 at most. ", "adsorption_energy_eV": {"r²SCAN+rVV10": -1.06, "rev-vdW-DF2": -0.93, "vdW-DF2": -0.79}, "agreement": "The 3 functionals agree on the sign. They span 0.27 eV, or 25% of r²SCAN+rVV10's value.", "log10_of_the_desorption_rate_per_s": {"about": "Only an estimate, which takes the binding energy for the barrier. Its prefactor of 1e16 per second is assumed, and could be off by two or three powers of ten. Each 0.1 eV of error in the energy is about another, and r²SCAN+rVV10 mostly binds too strongly, so the true rate is probably higher, and may lie outside the range. A reaction may come first.", "150 °C": {"r²SCAN+rVV10": 3, "range_over_the_functionals": [3, 7]}, "300 °C": {"r²SCAN+rVV10": 7, "range_over_the_functionals": [7, 9]}}, "in_r²SCAN+rVV10": {"geometry": {"about": "A bond here is a distance within 0.4 Å of the sum of two covalent radii, or 0.3 Å with H.", "binding": "Its S is bonded to 1 Ti of the surface.", "bonds_to_the_surface": {"adsorbate S (which had bonds to 1 C and 1 H) to surface Ti (which had 5 N among its neighbours)": {"ang": [2.69], "bond_index_ICOBI": [0.3]}}, "height_of_its_lowest_S_over_the_outermost_N_and_Ti_ang": 2.68, "its_most_changed_bonds_free_and_adsorbed_ang": {"S–C": [[1.82, 1.831]]}, "angles_free_and_adsorbed_deg": {"at its bonded S": [[96.6], [97.0]]}, "largest_move_in_the_slab_but_for_H_ang": {"Ti": 0.07}, "shortest_distance_to_its_periodic_images_ang": 5.96}, "parts_of_the_energy_eV": {"straining_the_slab": 0.06, "straining_the_adsorbate": 0.05, "between_its_periodic_images_without_the_slab": -0.01, "joining_the_two_in_those_shapes": -1.16}, "rVV10's_term_within_the_whole_eV": -0.48, "bader_charges_e": {"net_on_the_adsorbate's_atoms": -0.04, "at_its_closest_bonds_before_and_after": {"adsorbate S (which had bonds to 1 C and 1 H)": [0.0, -0.05], "surface Ti (which had 5 N among its neighbours)": [1.84, 1.85]}}, "dipole_of_the_free_adsorbate_debye": 1.87, "work_function_clean_and_covered_eV": [2.78, 2.3], "d_band_centre_of_the_clean_site_from_the_fermi_level_eV": {"Ti": 0.83}, "other_relaxed_structures": [{"binding": "Its S is bonded to 1 Ti of the surface.", "closest_bonds": ["adsorbate S (which had bonds to 1 C and 1 H) to surface Ti (which had 5 N among its neighbours), 2.70 Å"], "energy_from_the_same_zero_eV": -1.02}], "structure": {"about": "In Å, from the slab's nearest atom, with z along the outward normal.", "cell_ang": [[10.77, 0.0, 0.0], [0.0, 10.77, 0.0], [0.0, 0.0, 27.0]], "adsorbate": ["C 1.15 1.88 3.55", "C -0.25 1.27 3.61", "C -0.24 -0.23 3.36", "C -1.63 -0.83 3.38", "S -1.57 -2.56 2.77", "H 1.78 1.50 4.36", "H 1.64 1.61 2.62", "H 1.12 2.96 3.63", "H -0.88 1.75 2.85", "H -0.72 1.48 4.58", "H 0.25 -0.44 2.39", "H 0.40 -0.74 4.10", "H -2.30 -0.27 2.73", "H -2.04 -0.85 4.40", "H -2.87 -2.86 3.00"], "nearest_atoms_of_the_slab": ["Ti 0.00 0.00 0.00", "N -2.08 -0.41 0.15", "Ti -1.66 -2.49 0.08", "N -0.42 2.07 0.16", "Ti 1.65 2.48 0.01", "N 2.07 0.41 0.16", "N 0.43 -2.07 0.15", "N -3.74 -2.91 0.16", "Ti -2.49 1.66 0.00", "N -1.24 -4.57 0.16", "Ti -4.15 -0.83 0.00", "N 3.72 2.90 0.16", "Ti 2.49 -1.66 0.00", "Ti 4.14 0.82 0.00", "Ti -3.32 -4.98 0.00", "Ti -0.83 4.14 0.00", "N -4.56 1.24 0.16", "N 1.24 4.55 0.16"]}}, "as_the_other_functionals_relaxed_it": {"rev-vdW-DF2": {"lattice_longer_by_percent": 0.1, "bond_from_its_S_to_Ti_ang": 2.69}, "vdW-DF2": {"lattice_longer_by_percent": 2.5, "bond_from_its_S_to_Ti_ang": 2.81}}, "orbital_levels_from_the_vacuum_eV": {"about": "An empty level within 1.2 eV of the vacuum is left out.", "r²SCAN+rVV10": {"free_adsorbate": {"highest_filled": -5.72}}}, "runs_below": "They are those on the slab with its adsorbate, and any that ran out of memory. The references' had like inputs, and are left out with their warnings. The first steps were stopped after six on purpose, which the DFT code can call a failure.", "run_times": ["relaxations with a learned potential, and not DFT (119 atoms): 31 s on one shared H100.", "search for poses with the learned potential PET-MAD-S 1.6.0 and D3 (119 atoms): 1,501 s on 16 vCPUs (AMD EPYC).", "r²SCAN+rVV10 first steps from several poses in the DFT code, 3 runs (119 atoms): 519 to 1,280 s each on 8 vCPUs (AMD EPYC).", "r²SCAN+rVV10 relaxation, 4 runs (119 atoms): 114 to 701 s each on 8 vCPUs (AMD EPYC).", "r²SCAN+rVV10 single point, 3 runs (119 atoms): 279 to 619 s each on 16 vCPUs (AMD EPYC).", "run in the DFT code that needed more memory: 362 s on 8 vCPUs (AMD EPYC).", "rev-vdW-DF2 relaxation (119 atoms): 671 s on 8 vCPUs (AMD EPYC).", "rev-vdW-DF2 single point (119 atoms): 98 s on 16 vCPUs (AMD EPYC).", "vdW-DF2 relaxation (119 atoms): 694 s on 8 vCPUs (AMD EPYC).", "vdW-DF2 single point (119 atoms): 110 s on 16 vCPUs (AMD EPYC)."]}